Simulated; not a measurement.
{"formula": "Mg8Pt2Zn", "space_group": "Immm", "property": "Bader charges", "method": {"name": "r²SCAN, with Bader's analysis of the density", "program": "our DFT code", "known_error": "In our tests on over 100 crystals, our DFT code's and VASP's mean charges of an element differed by 0.01 e in the median, and by about 0.3 e at most, in perchlorates, where our DFT code's match a calculation with all the electrons."}, "notes": ["Sites are numbered by element in the order of the structure's list, and are given only where an element's atoms differ by 0.05 e or more.", "A Bader charge is not an oxidation state: in a salt it's usually smaller, and in an alloy it also counts how the atoms share the space.", "Our own script averages the atoms' charges, and gives any maximum of the density on a bond between two like atoms of a non-metal or metalloid to those atoms.", "Electrons between the atoms, as in an electride, count as an atom's unless the density has a maximum there.", "The values leave out spin–orbit coupling."], "values": {"mean_charges_e": {"Mg": 1.45, "Pt": -4.3, "Zn": -3.04}, "charges_of_unlike_sites_e": {"Mg1": 1.36, "Mg2": 1.45, "Mg3": 1.5}, "mean_basin_volumes_Å3": {"Mg": 7.3, "Pt": 51.1, "Zn": 44.3}}, "structure": {"cell": {"a": 4.427, "b": 7.353, "c": 12.602}, "sites": [["Mg", "4g", 0, 0.313, 0], ["Mg", "4i", 0, 0, 0.1484], ["Mg", "8l", 0, 0.216, 0.3384], ["Pt", "4j", 0.5, 0, 0.3084], ["Zn", "2b", 0, 0.5, 0.5]], "relaxed_in": "r²SCAN", "starting_structure": "a calculated one from the Alexandria database"}, "ground_state": {"method": "r²SCAN", "program": "our DFT code", "energy_above_hull_meV_per_atom": 37, "magnetic_order": "none"}, "run_times": {"this_property": ["Our DFT code, r²SCAN single point with Bader charges (11 atoms, 480 k-points): 11 s on 16 vCPUs (AMD EPYC)."]}}